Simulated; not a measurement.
{"formula": "Ba6AuAs2N", "space_group": "P2_1/c", "property": "plasma frequency and Fermi velocity", "method": {"name": "r²SCAN+rVV10", "program": "The DFT code and BoltzTraP2 26.3.1", "known_error": "In our tests on 28 metals, its plasma frequencies missed the measured ones by 13% in the median and were mostly too high, most of all in the magnets Fe and FeSn, at 1.7 and 2.6 times the measured."}, "notes": ["BoltzTraP2 interpolated the bands from 1662 irreducible k-points. The sums over the Fermi surface are at 300 K, without spin–orbit coupling. The plasma frequency is Drude's, unscreened. All electrons are taken to have one mean free path λ, which isn't calculated. Correlations that make electrons heavier are left out."], "caution": "Some of these results are doubtful; see the notes after them.", "values": {"plasma_frequency_eV": 0.7, "rms_fermi_velocity_1e5_m_per_s": 1.97, "resistivity_times_mean_free_path_1e-16_ohm_m2": 207, "lowest_plasma_frequency_eV": 0.42, "highest_plasma_frequency_eV": 0.98, "resistivity_times_mean_free_path_along_best_axis_1e-16_ohm_m2": 112, "resistivity_times_mean_free_path_along_worst_axis_1e-16_ohm_m2": 495}, "structure": {"cell": {"a": 7.602, "b": 8.54, "c": 12.827, "beta": 123.01}, "sites": [["Ba", "4e", 0.1379, 0.1662, 0.4381], ["Ba", "4e", 0.283, 0.7092, 0.4304], ["Ba", "4e", 0.4182, 0.0546, 0.2731], ["Au", "2a", 0, 0, 0], ["As", "4e", 0.1934, 0.1022, 0.7441], ["N", "2d", 0.5, 0, 0.5]], "relaxed_in": "r²SCAN+rVV10", "starting_structure": "a calculated one from the Alexandria database"}, "ground_state": {"method": "r²SCAN+rVV10", "program": "dft", "energy_above_hull_meV_per_atom": 80, "magnetic_order": "none"}, "notes_on_the_results": {"notes": ["The plasma frequency is 0.98 eV normal to the bc plane, 0.59 along b and 0.42 along c, with a root mean square of 0.70. On their own k-mesh, these sums have 0.17 states per eV and atom at the Fermi level.", "The resistivity times λ is 112 × 10⁻¹⁶ Ω m² normal to the bc plane, 284 along b and 495 along c, with a harmonic mean of 207.", "In this method it has few carriers, whose number rests on a slight overlap of the bands, so these figures are only rough."]}, "run_times": {"this_property": ["r²SCAN+rVV10 single point with band energies, 10 runs (20 atoms, 72 k-points): from 44 s (bands at 39 k-points) to 4.3 min (bands at 831 k-points) on 16 vCPUs (Intel Xeon), summing to 26 min.", "BoltzTraP2, band interpolation and Boltzmann transport, 5 runs (20 atoms): from 3 s (7 bands, 39 irreducible k-points) to 16 s (8 bands, 1,662 irreducible k-points) on 4 vCPUs (AMD EPYC), summing to 31 s.", "Together these used 6.9 vCPU-hours."]}}